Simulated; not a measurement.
{"formula": "SrAl2As2O7", "space_group": "R32", "property": "band gap under pressure", "method": {"name": "r²SCAN, from cells of slightly less and more volume with the shape and atoms relaxed, at 0 K", "program": "dft", "known_error": "In our tests of r²SCAN on nine mostly stiff crystals without moments, the gap's dE/d ln V was on average 1.0 eV from the measured one and its dE/dP 7 meV per GPa, though a soft crystal's error per GPa can be many times that."}, "notes": ["The remaining notes are on the crystal's structure and ground state.", "The gap in r²SCAN is typically 20 to 30% too narrow, by our tests."], "caution": "Some of these results are doubtful; see the notes after them.", "values": {"gap_slope_with_pressure_meV_per_GPa": -18.6, "gap_slope_with_log_volume_eV": 1.31, "least_direct_gap_slope_with_log_volume_eV": 0.3, "hydrostatic_bulk_modulus_GPa": 70.5}, "structure": {"cell": {"a": 5.2, "c": 23.623}, "sites": [["Sr", "3a", 0, 0, 0], ["Al", "6c", 0, 0, 0.4283], ["As", "6c", 0, 0, 0.2284], ["O", "3b", 0, 0, 0.5], ["O", "18f", 0.0123, 0.4052, 0.9334]], "relaxed_in": "r²SCAN", "starting_structure": "a calculated one from the Open Quantum Materials Database"}, "ground_state": {"method": "r²SCAN", "program": "dft", "energy_above_hull_meV_per_atom": 1, "band_gap_eV": 4.78, "magnetic_order": "none"}, "notes_on_the_results": {"notes": ["With 2% less and more volume (steps of 0.02 in ln V), and the shape and atoms relaxed, the pressure changes by +1.47 and −1.35 GPa, which is a bulk modulus of 70.5 GPa. Each 1% of volume changes a by 0.25% and c by 0.50%.", "The r²SCAN gap changes by −30 meV when squeezed and by +23 meV when stretched, so dE/d ln V is 1.31 eV and dE/dP is −18.6 meV per GPa.", "The least direct gap changes by −7 meV when squeezed and by +5 meV when stretched, so its dE/d ln V is 0.30 eV and its dE/dP is −4.3 meV per GPa.", "A slope of under 1 eV in the volume is within the method's error, so even its sign is unsure."]}, "run_times": {"this_property": ["r²SCAN relaxation in a fixed cell, 5 runs (12 atoms, 196 k-points): from 9 s (1 step) to 17 s (5 steps) on 16 vCPUs (AMD EPYC), summing to 60 s.", "r²SCAN single point with band energies, 3 runs (12 atoms, 49 k-points): from 11 s (bands at 29 k-points) to 16 s (bands at 30 k-points) on 4 vCPUs (AMD EPYC), summing to 42 s.", "Together these used 19 vCPU-minutes."]}}